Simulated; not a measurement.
{"formula": "C16H12MnN2O4", "space_group": "P-1", "property": "magnetic ground state among collinear orders", "method": {"name": "r²SCAN+rVV10", "program": "dft", "known_error": "On insulators without a U in our tests, it told rightly whether a magnet has a net moment or is an antiferromagnet in 124 of 135, missed measured ordered moments by 0.4 μB on average, and gave an order to 9 of 22 that really have none. Its competing phases and elements may have used any of our builds. Put on one zero, their energies agreed within 0.13 meV per atom in nine of ten, but about one magnetic run in fifty ended in another state."}, "notes": ["The moments are spins alone, and a site's is that within a sphere whose radius is about 0.4 of its atom's shortest bond.", "Without a U, the gap in r²SCAN+rVV10 of a compound with moments on an open d shell can be several times too narrow."], "caution": "Some of these results are doubtful; see the notes after them.", "values": {"magnetic_order": "antiferromagnetic", "kind_of_order_is_decided_in_this_method": true, "net_moment_μB_per_formula_unit": 0.0, "site_moments_μB": {"Mn": [4.14, -4.14]}, "list_of_orders": [{"order": "the ground state's order (spins opposed in all of the Mn–Mn pairs at 4.91 Å, all at 7.84 Å and none at 9.49 Å)", "energy_meV_per_magnetic_atom": -5.6}, {"order": "spins opposed in all of the Mn–Mn pairs at 4.91 Å, none at 7.84 Å and none at 9.49 Å", "energy_meV_per_magnetic_atom": -5.6}, {"order": "spins opposed in all of the Mn–Mn pairs at 4.91 Å, all at 7.84 Å and all at 9.49 Å", "energy_meV_per_magnetic_atom": -5.5}, {"order": "spins opposed in all of the Mn–Mn pairs at 4.91 Å, none at 7.84 Å and all at 9.49 Å", "energy_meV_per_magnetic_atom": -5.5}, {"order": "parallel spins", "energy_meV_per_magnetic_atom": 0}]}, "structure": {"cell": {"a": 4.914, "b": 7.838, "c": 9.495, "alpha": 69.05, "beta": 79.76, "gamma": 74.23}, "sites": [["N", "2i", 0.0412, 0.8127, 0.8503], ["H", "2i", 0.0746, 0.5218, 0.5915], ["H", "2i", 0.136, 0.7397, 0.3512], ["H", "2i", 0.2514, 0.5176, 0.1716], ["H", "2i", 0.2754, 0.3137, 0.0172], ["H", "2i", 0.3557, 0.9262, 0.7035], ["H", "2i", 0.3944, 0.1827, 0.5214], ["Mn", "1a", 0, 0, 0], ["C", "2i", 0.059, 0.607, 0.6619], ["C", "2i", 0.1216, 0.415, 0.2068], ["C", "2i", 0.1286, 0.3068, 0.1175], ["C", "2i", 0.2203, 0.8297, 0.7248], ["C", "2i", 0.2317, 0.7355, 0.623], ["C", "2i", 0.3385, 0.7696, 0.3529], ["C", "2i", 0.4111, 0.7751, 0.4806], ["C", "2i", 0.5027, 0.8167, 0.2027], ["O", "2i", 0.2487, 0.1601, 0.8092], ["O", "2i", 0.3783, 0.8282, 0.0924]], "relaxed_in": "r²SCAN+rVV10", "starting_structure": "a measured one from the Crystallography Open Database"}, "ground_state": {"method": "r²SCAN+rVV10", "program": "dft", "energy_above_hull_meV_per_atom": 219}, "notes_on_the_results": {"notes": ["By their coarse meshes of k-points, the list's energies can be several meV off.", "Its volume ends 5% smaller than in the measured structure from which it began. The calculation leaves out thermal and zero-point expansion.", "Spins are opposed in all of the Mn–Mn pairs at 4.91 Å. The spins form alternating (110) layers, 4.4 Å apart.", "This is the lowest state found from eight collinear starts. The list's distances and energies, per Mn, are from rougher runs with fewer k-points, on the structure relaxed from parallel spins. With the two compared states relaxed and with the full k-points, this state lies 5.7 meV per Mn below parallel spins. The list leaves out further states, from 0.0 up.", "Holding a net 1 μB per Mn in place of 5 costs 2.0 eV with no atom moved, so that wasn't relaxed. Holding a net 3 μB per Mn in place of 5 costs 1.6 eV with no atom moved, so that wasn't relaxed."]}}